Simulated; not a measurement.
{"formula": "CsRb2Ge2Br7", "space_group": "C2/m", "property": "spin–orbit splittings at the band edges", "method": {"name": "r²SCAN with spin–orbit coupling", "program": "dft", "known_error": "In our tests on 11 semiconductors with no atom heavier than tellurium, r²SCAN's split-off energies were typically 5% under the measured ones (in Carrier and Wei, arXiv:cond-mat/0403409), while its gaps are usually too narrow, and its spin splittings have had only one test against measurement (Sakano et al., arXiv:1205.3005)."}, "notes": ["The bands, and so the gap, were made self-consistent with spin–orbit coupling, with no atom moved.", "The crystal has an inversion, which with time reversal keeps every level twofold, so no band's spins are split.", "Coordinates of k are in the reciprocal axes of the conventional cell.", "The remaining notes are on the crystal's structure and ground state.", "The gap of a halide in r²SCAN+rVV10 is typically 25 to 35% too narrow, by our tests."], "values": {"r²SCAN_gap_without_the_coupling_eV": 1.26, "r²SCAN_gap_with_the_coupling_eV": 1.21, "valence_top_at": "zone-boundary point k = (0, 1, 0)", "conduction_bottom_at": "zone-boundary point k = (0, 1, 0)", "valence_spin_splitting_meV": 0, "valence_spin_splitting_coefficient_α_eV_Å": 0, "conduction_spin_splitting_meV": 0, "conduction_spin_splitting_coefficient_α_eV_Å": 0}, "structure": {"cell": {"a": 7.79, "b": 7.73, "c": 14.481, "beta": 105.14}, "sites": [["Cs", "2a", 0, 0, 0], ["Rb", "4i", 0.1745, 0, 0.3609], ["Ge", "4i", 0.3883, 0, 0.7967], ["Br", "2b", 0, 0.5, 0], ["Br", "4i", 0.2995, 0, 0.6021], ["Br", "8j", 0.1625, 0.2448, 0.8022]], "relaxed_in": "r²SCAN+rVV10", "starting_structure": "a calculated one from the Alexandria database"}, "ground_state": {"method": "r²SCAN+rVV10", "program": "dft", "energy_above_hull_meV_per_atom": 15, "magnetic_order": "none"}, "notes_on_the_results": {"notes": ["Without the coupling, neither edge is a threefold level that lies clear of the other bands, so no split-off energy is given."]}, "run_times": {"this_property": ["r²SCAN single point, 2 runs (12 atoms): 12 s (24 k-points) and 32 s (98 k-points) on 4 vCPUs (Intel Xeon).", "r²SCAN single point with band energies (12 atoms, 24 k-points, bands at 80 k-points): 21 s on 16 vCPUs (Intel Xeon).", "r²SCAN single point with band energies, 2 runs (12 atoms, 24 k-points): 33 s (bands at 22 k-points) and 40 s (bands at 30 k-points) on 4 vCPUs (Intel Xeon).", "r²SCAN+SOC single point with band energies (12 atoms, 24 k-points, with a search for the band edges over many further k-points): 29 s on 16 vCPUs (Intel Xeon).", "Together these used 21 vCPU-minutes."]}}